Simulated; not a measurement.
{"step": "CH3C(CH2)C(CH2)(CH3)O* → CH3C(CH)C(CH2)(CH3)O* + H*", "face": "Ru(0001)", "about": "Part of a network of reactions for the thermal atomic layer deposition of Ru on itself. The slab was cut from the crystal at rev-vdW-DF2's lattice (a = 2.711, c = 4.276 Å), and is 6.4 Å thick, with its lowest 50% of atoms held. In rev-vdW-DF2's tests of this slab with Cl, CO and an adatom, a finer k-mesh than the energies' moved an energy of adsorption by up to 0.01 eV (0.5%), a wider cell (where the site was the same) by 0.01 eV (0.6%), and more held layers by 0.07 eV (3.3%), where the percentages are of those energies' mean size.", "method": "Plane-wave PAW DFT in our DFT code. rev-vdW-DF2 made the structures and vibrations, from starts that learned potentials proposed, and r²SCAN+rVV10, optB88-vdW and RPBE are single points on those structures. optB88-vdW is close kin to rev-vdW-DF2, so their agreement shows little, and RPBE has no dispersion, so it binds large fragments too weakly. A star marks what is adsorbed. Each fragment is alone in its cell on a clean face, where a film that grows is crowded and rough. Energies are electronic, with no zero-point energy unless they say so. The slab is Ru64, with its lowest 32 atoms held, in a cell of 1.02 nm² by 25 Å, with a dipole correction. Its k-mesh is 2×2 shifted for structures and 3×3 shifted for energies, which are extrapolated from a Gaussian smearing of 0.2 eV. Each energy had a search for lower electronic states. rev-vdW-DF2's also tested for a magnet, and the other methods have spin only where it found one. Wavenumbers are with the slab held still, so by the reduced mass the stretch of a bond to one of its atoms is too low, by up to about half where that atom is much the lighter. Reactants and products are each at their lowest found, and apart, from runs that aren't among those timed here. Atoms count as bonded within 1.22 times the sum of their covalent radii plus 0.1 Å, and hollows of different stacking aren't told apart.", "search": "The learned potential PET-MAD began 18 scans and 40 guesses with the bonds half made, and refined the lowest, which it also tried at 24 other places. Another learned potential climbed from 32 copies of the lowest tops. DFT tried 1 of the lowest paths, and a lower one may exist. Moves between sites and conformers are taken to be faster than the step. One calculator jumped between all these structures, which is the likely cause of any warning on its trajectory's energy.", "known_errors": ["Against 15 barriers of small molecules on Ru, Rh, Ir and NiAl, derived from measurements (three are those of functionals that match molecular beams, one of them RPBE), the mean absolute error was 0.41 eV (46% of the mean size) in rev-vdW-DF2, 0.50 (55%) in r²SCAN+rVV10, 0.35 (39%) in optB88-vdW and 0.16 (18%) in RPBE. On average rev-vdW-DF2 put the 7 from the gas 0.56 eV (77%) too low, the 5 splittings on the surface 0.29 eV (31%) too low and the 3 recombinations 0.28 eV (22%) too high. In rev-vdW-DF2, 29 differences between them of over 0.2 eV (0.87 on average) were 58% off, and 86% had the right sign. So rev-vdW-DF2 missed our pass mark (0.2 eV and 25%, with differences under 50% off and 85% right in sign). RPBE met it. Trends between faces are barely tested. No measured case had a halogen, a precursor or a large ligand, or was on Mo or a silicide.", "A random 162 steps were searched again on PET-MAD alone, about three times as hard and from another seed. In rev-vdW-DF2 its top was over 0.1 eV lower (about 14% of a typical barrier) in 24, and that much higher in 11. Only 10 of the lower ones were converged saddles that lead to the products, and those were at most 0.5 eV lower.", "As a test of the program alone, VASP made r²SCAN+rVV10 single points on the same structures for 1099 steps of smaller fragments without spin. Its barriers differed from our DFT code's by a mean 0.004 eV (0.6% of their mean size), and by at most 0.03."], "outcome": "The top is a saddle that was converged on DFT's forces, with a negative curvature along its mode. DFT relaxations from its two sides gave the structures before and after it. Those could stop at 0.05 eV/Å, so either may be a shelf and no true minimum.", "top_above_the_reactants_eV": {"rev-vdW-DF2": 0.41, "r²SCAN+rVV10": 0.42, "optB88-vdW": 0.47, "RPBE": 0.44, "range": "0.06 eV, 14% of their mean size (0.06 eV without RPBE)"}, "reaction_energy_eV": {"rev-vdW-DF2": -0.32, "r²SCAN+rVV10": -0.45, "optB88-vdW": -0.17, "RPBE": -0.16, "range": "0.29 eV, 105% of their mean size (0.28 eV without RPBE)", "signs": "agree"}, "rates": {"about": "By transition-state theory, at kT/h over the highest in free energy of the top and the two sides, with no tunnelling, diffusion or count of equivalent paths. Where two fragments meet, a constant is per site, and is to be multiplied by both coverages. The adsorbate's atoms vibrate harmonically on a rigid slab, with imaginary modes and those under 50 cm⁻¹ raised to that, which understates the entropy of what is loosely bound.", "°C": [200, 300, 400], "forward": {"rev-vdW-DF2_zero_point_change_to_the_top_eV": -0.15, "rev-vdW-DF2_prefactor_over_the_top_at_300_°C_per_s": "6.6e+12", "log10_rate_constant_per_s": {"rev-vdW-DF2": [10.0, 10.5, 10.9], "r²SCAN+rVV10": [9.8, 10.4, 10.8], "optB88-vdW": [9.3, 10.0, 10.4], "RPBE": [9.6, 10.2, 10.7], "range": [0.7, 0.5, 0.5], "range_without_RPBE": [0.7, 0.5, 0.5]}}, "backward": {"rev-vdW-DF2_zero_point_change_to_the_top_eV": 0.01, "rev-vdW-DF2_prefactor_over_the_top_at_300_°C_per_s": "1.6e+13", "log10_rate_constant_per_s": {"rev-vdW-DF2": [5.3, 6.7, 7.7], "r²SCAN+rVV10": [3.8, 5.5, 6.7], "optB88-vdW": [6.2, 7.5, 8.4], "RPBE": [6.6, 7.8, 8.7], "range": [2.8, 2.3, 2.0], "range_without_RPBE": [2.4, 2.0, 1.7]}}}, "in_rev-vdW-DF2": {"apart": {"CH3C(CH2)C(CH2)(CH3)O*": "C to 2 Ru; C to 1 Ru (×2); O to 1 Ru", "CH3C(CH)C(CH2)(CH3)O*": "C to 3 Ru; H to 1 Ru; C to 1 Ru; C to 2 Ru; O to 2 Ru", "H*": "H to 3 Ru"}, "along_the_path": {"before": {"eV_against_the_top_on_the_structures_mesh": -0.42, "parting_C1–H3_Å": 1.14, "bonded": "C to 2 Ru; C to 1 Ru (×2); O to 1 Ru"}, "top": {"eV_against_the_top_on_the_structures_mesh": 0.0, "parting_C1–H3_Å": 1.62, "bonded": "C to 3 Ru; H to 1 Ru; C to 1 Ru (×2); O to 1 Ru"}, "after": {"eV_against_the_top_on_the_structures_mesh": -0.56, "parting_C1–H3_Å": 3.06, "bonded": "C to 3 Ru; H to 1 Ru; H to 3 Ru; C to 1 Ru (×2); O to 1 Ru"}}, "at_the_top": {"bonds_to_the_slab_Å": {"C1–Ru(s)": [2.08, 2.13, 2.34], "H3–Ru(s)": [1.67], "C4–Ru(s)": [2.19], "C10–Ru(s)": [2.15], "O17–Ru(s)": [1.95]}, "own_bonds_Å": {"C1–H2": 1.15, "C1–C4": 1.45, "C4–C5": 1.52, "C4–C9": 1.56, "C9–C10": 1.55, "C9–C13": 1.54, "C9–O17": 1.41}, "bader_charge_e": -0.97, "bader_charges_e": {"C1": -0.35, "C4": -0.09, "C5": 0.02, "C9": 0.54, "C10": -0.19, "C13": 0.02, "O17": -0.95}, "work_function_eV": {"clean": 5.3, "with_it": 4.61}, "d_band_centre_of_the_bonded_atoms_when_clean_eV": -1.46, "largest_move_of_a_slab_atom_Å": 0.1, "wavenumbers_cm-1": "826i 97 123 133 204 224 241 250 289 309 335 383 407 430 469 526 553 578 602 628 701 842 860 894 944 974 990 1005 1044 1070 1096 1126 1187 1246 1335 1345 1365 1412 1420 1433 1438 1809 2410 2895 2905 2943 2952 2965 3001 3019 3034", "structure_Å": "C1 0.00 0.00 1.53; H2 1.00 -0.41 1.92; H3 0.11 1.61 1.75; C4 -1.13 -0.61 2.19; C5 -0.82 -1.82 3.06; H6 0.00 -2.42 2.63; H7 -0.51 -1.50 4.07; H8 -1.69 -2.48 3.16; C9 -2.42 0.16 2.59; C10 -3.66 -0.67 2.18; H11 -3.66 -1.67 2.64; H12 -4.56 -0.13 2.55; C13 -2.43 0.45 4.10; H14 -2.51 -0.47 4.70; H15 -1.52 1.00 4.39; H16 -3.30 1.09 4.32; O17 -2.49 1.42 1.96; Ru(s) -1.19 -0.95 0.03; Ru(s) 1.55 -0.92 0.04; Ru(s) 0.19 1.49 0.09; Ru(s) -3.88 -0.90 0.06; Ru(s) -2.54 1.46 0.01"}}, "run_times": ["a search for a fragment's poses with the learned potential PET-MAD (81 atoms): 189 s on 16 vCPUs (AMD EPYC).", "a search for a step's saddles with the learned potential PET-MAD (81 atoms): 439 s on 16 vCPUs (AMD EPYC).", "rev-vdW-DF2 search for a saddle and its ends in our DFT code, with the learned potential PET-MAD choosing the steps (81 atoms): 419 s on 16 vCPUs (AMD EPYC).", "rev-vdW-DF2 relaxation of a slab in our DFT code (64 atoms): 29 s on 16 vCPUs (AMD EPYC).", "rev-vdW-DF2 single point on a slab in our DFT code, with a search for lower electronic states, 3 runs (64 to 81 atoms): 18 to 390 s each on 16 vCPUs (AMD EPYC).", "r²SCAN+rVV10 single point on a slab in our DFT code, with a search for lower electronic states, 2 runs (64 to 81 atoms): 115 to 219 s each on 16 vCPUs (AMD EPYC).", "optB88-vdW single point on a slab in our DFT code, with a search for lower electronic states, 2 runs (64 to 81 atoms): 35 to 89 s each on 16 vCPUs (AMD EPYC).", "RPBE single point on a slab in our DFT code, with a search for lower electronic states, 2 runs (64 to 81 atoms): 31 to 64 s each on 16 vCPUs (AMD EPYC).", "searches for saddles and their ends with a learned potential, and not DFT (81 atoms): 18 s on one shared H100.", "rev-vdW-DF2 force constants of an adsorbate by finite differences in our DFT code, 3 runs (81 atoms): 538 to 876 s each on 16 vCPUs (AMD EPYC)."]}